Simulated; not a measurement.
{"formula": "HfMo3Fe8", "space_group": "P3m1", "property": "magnetic ground state among collinear orders", "method": {"name": "r²SCAN", "program": "dft", "known_error": "On metals of V to Ni other than oxides and halides in our tests, it told rightly whether a magnet has a net moment or is an antiferromagnet in 82 of 96, made strong magnets' net moments 14% too large on average, and gave moments to 13 of 22 that have no magnetic order. Its competing phases and elements may have used any of our builds. Put on one zero, their energies agreed within 0.13 meV per atom in nine of ten, but about one magnetic run in fifty ended in another state."}, "notes": ["The moments are spins alone, and a site's is that within a sphere whose radius is about 0.4 of its atom's shortest bond.", "A label such as Mo1 counts that element's sites, in the structure's order.", "The values with spin–orbit coupling rest on a further run, with no atom moved and the spins started along c. All the others leave it out.", "The polarisation is averaged over about 0.1 eV.", "Moments that are too large can reverse the polarisation's sign, as they do in iron.", "r²SCAN puts the magnetic metals Cr, Fe and Co too low in energy beside many of their compounds, so one that has been made can seem unstable, most of all where that element is among its competing phases.", "In our tests r²SCAN made most magnetic metals' net moments too large, a few by over half. A weak moment can be several times too large, and even a large one may not be real."], "caution": "Some of these results are doubtful; see the notes after them.", "values": {"magnetic_order": "ferromagnetic", "kind_of_order_is_decided_in_this_method": true, "net_moment_μB_per_formula_unit": 20.62, "magnetisation_T": 1.49, "site_moments_μB": {"Hf": -0.28, "Mo1": 0.1, "Mo2": 0.17, "Mo3": 0.44, "Fe1": 2.73, "Fe2": 2.65, "Fe3": 2.63, "Fe4": 2.69}, "spin_polarisation_at_fermi_level_percent": 16, "with_spin_orbit": {"sizes_of_spin_moments_μB": {"Hf": 0.28, "Mo": {"from": 0.09, "to": 0.43}, "Fe": {"from": 2.62, "to": 2.73}}, "net_spin_moment_μB_per_formula_unit": 20.56}, "without_it_on_the_same_k_points": {"sizes_of_spin_moments_μB": {"Hf": 0.28, "Mo": {"from": 0.09, "to": 0.44}, "Fe": {"from": 2.63, "to": 2.73}}, "net_spin_moment_μB_per_formula_unit": 20.6}, "list_of_orders": [{"order": "parallel spins", "energy_meV_per_magnetic_atom": 0}, {"order": "spins opposed in none of the Fe3–Fe3 pairs at 2.39 Å, all of the Fe1–Fe3 pairs at 2.41 Å, none of the Fe1–Fe4 pairs at 2.42 Å and none of the Fe2–Fe4 pairs at 2.44 Å", "energy_meV_per_magnetic_atom": 21}, {"order": "spins opposed in none of the Fe3–Fe3 pairs at 2.39 Å, none of the Fe1–Fe3 pairs at 2.41 Å, all of the Fe1–Fe4 pairs at 2.42 Å and none of the Fe2–Fe4 pairs at 2.44 Å", "energy_meV_per_magnetic_atom": 24}]}, "structure": {"cell": {"a": 4.851, "c": 7.912}, "sites": [["Hf", "1a", 0, 0, 0], ["Mo", "1a", 0, 0, 0.3883], ["Mo", "1b", "1/3", "2/3", 0.4979], ["Mo", "1b", "1/3", "2/3", 0.8686], ["Fe", "1c", "2/3", "1/3", 0.4374], ["Fe", "1c", "2/3", "1/3", 0.9363], ["Fe", "3d", 0.4976, 0.5024, 0.1911], ["Fe", "3d", 0.8353, 0.1647, 0.6854]], "relaxed_in": "r²SCAN", "starting_structure": "a calculated one from the Alexandria database"}, "ground_state": {"method": "r²SCAN", "program": "dft", "energy_above_hull_meV_per_atom": 126}, "notes_on_the_results": {"notes": ["By their coarse meshes of k-points, the list's energies can be several meV off.", "The opposed moments on Hf are too small to count in the order's name, and over 0.5 μB they would make it ferrimagnetic.", "This is the lowest state found from 21 collinear starts. The list's distances and energies, per Fe, are from rougher runs with fewer k-points, on the structure relaxed from parallel spins. With the two compared states relaxed and with the full k-points, the best other state lies 16.2 meV per Fe higher. The list leaves out further states, from +27 up."]}}